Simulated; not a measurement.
{"formula": "NiV2S4", "space_group": "C2/m", "property": "phonon-limited electrical resistivity", "method": {"name": "An attempt at harmonic phonons and their coupling to each spin's electrons by linear response in PBEsol, without spin–orbit coupling", "program": "dft", "known_error": "It leaves out magnons and disorder of the spins, and in our tests it gave 0.24 to 0.79 times the measured resistivities of seven magnets that are ordered at 300 K, and Fe's current a polarisation of 21%, against 77% measured in a film (arXiv:2412.20531)."}, "notes": ["It's in PBEsol since we don't run r²SCAN's linear response on magnets.", "The remaining notes are on the crystal's structure and ground state.", "Without a U, r²SCAN can turn an insulating sulfide or selenide with moments into a metal, as r²SCAN did GaV₄S₈ in our tests, though most such metals had no gap in HSE06 either.", "r²SCAN can give a metal moments that are too large, or that the real one lacks, and can choose the wrong order."], "values": {"resistivity_300K_microohm_cm": null}, "structure": {"cell": {"a": 12.39, "b": 3.44, "c": 5.863, "beta": 115.76}, "sites": [["Ni", "2a", 0, 0, 0], ["V", "4i", 0.2623, 0, 0.2965], ["S", "4i", 0.1158, 0, 0.4477], ["S", "4i", 0.3655, 0, 0.0216]], "relaxed_in": "r²SCAN", "starting_structure": "a calculated one from the Materials Project"}, "ground_state": {"method": "r²SCAN", "program": "dft", "energy_above_hull_meV_per_atom": 10, "magnetic_order": "ferrimagnetic"}, "notes_on_the_results": {"notes": ["No value is given. PBEsol loses its moments, so the response would be of another state than the ground state's. Either state may be the real one."]}, "run_times": {"this_property": ["PBEsol single point, 2 runs (7 atoms): 9 s (80 k-points, spin-polarised) and 23 s (1,024 k-points) on 4 vCPUs (AMD EPYC).", "PBEsol single point (7 atoms, 1,024 k-points, spin-polarised): 12 s on 16 vCPUs (AMD EPYC).", "PBEsol relaxation, 2 runs (7 atoms, 384 k-points): 5 s (2 steps) and 18 s (spin-polarised, 10 steps) on 16 vCPUs.", "Together these used 11 vCPU-minutes."]}}